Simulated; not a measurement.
{"formula": "Ca4Hg3Sb", "space_group": "I4/mmm", "property": "relaxed structure and formation energy", "method": {"name": "r²SCAN", "program": "our DFT code", "known_error": "On alloys and other crystals with few anions or none in our tests, it missed measured formation enthalpies by 0.05 eV per atom and volumes by 1.5% on average. Its competing phases and elements may have used any of our builds. Put on one zero, their energies agreed within 0.13 meV per atom in nine of ten, but about one magnetic run in fifty ended in another state."}, "notes": ["A learned potential took the relaxation's first steps, and DFT finished it. No distortion of lower symmetry was looked for, except any that an order of spins or orbitals brings, so the crystal may be unstable against one.", "The values with spin–orbit coupling rest on a further run, with no atom moved. All the others leave it out. In our tests on six compounds, our DFT code and VASP differed by 0.01 eV per atom on average in the coupling's effect on the formation energy.", "The hull is built from a list of measured and predicted phases of these elements, in the same method. Most of those were relaxed by a learned potential and then loosely by DFT, which in a few left the potential's cell as it was.", "The states at the Fermi level are averaged over about 0.1 eV.", "A label such as Hg1 counts that element's sites, in the structure's order.", "Our list of phases has no other structure of this formula, so none was compared."], "values": {"formation_energy_eV_per_atom": -0.758, "energy_above_hull_meV_per_atom": 24, "cohesive_energy_eV_per_atom": 2.29, "band_gap_eV": 0.0, "states_at_fermi_level_per_eV_per_atom": 0.34, "unenhanced_sommerfeld_coefficient_mJ_per_K2_per_mol_of_atoms": 0.79, "density_g_per_cm3": 6.76, "volume_Å3_per_atom": 27.15, "magnetic_order": "none", "formation_energy_with_spin_orbit_eV_per_atom": -0.798, "band_gap_with_spin_orbit_eV": 0.0, "states_at_fermi_level_with_spin_orbit_per_eV_per_atom": 0.32, "dimensions_of_bonding": 3, "is_polar": false, "nearest_neighbours_Å": {"Ca–Hg": 3.17, "Ca–Sb": 3.33}, "neighbours": {"Ca": "6 Hg (2 at 3.17, 2 at 3.30 and 2 at 3.33 Å), 2 Sb at 3.33 Å and 5 Ca (1 at 3.72 and 4 at 3.75 Å)", "Hg1": "8 Ca at 3.33 Å", "Hg2": "8 Ca (4 at 3.17 and 4 at 3.30 Å)", "Sb": "8 Ca at 3.33 Å"}, "shortest_distances_of_other_pairs_Å": {"Hg–Sb": 3.75, "Hg–Hg": 3.75}, "lowest_mixture_of_other_formulas": [{"formula": "CaHg", "space_group": "Pm-3m", "share_of_atoms": 0.5, "formation_energy_eV_per_atom": -0.604, "structure_is_from": "the Materials Project"}, {"formula": "Ca3Sb2", "space_group": "Pnma", "share_of_atoms": 0.312, "formation_energy_eV_per_atom": -1.219, "structure_is_by_analogy": true}, {"formula": "CaHg2", "space_group": "P6/mmm", "share_of_atoms": 0.188, "formation_energy_eV_per_atom": -0.528, "structure_is_from": "the Materials Project"}], "energy_above_that_mixture_meV_per_atom": 24}, "structure": {"cell": {"a": 5.296, "c": 15.489}, "sites": [["Ca", "8g", 0, 0.5, 0.1298], ["Hg", "2a", 0, 0, 0], ["Hg", "4e", 0, 0, 0.2428], ["Sb", "2b", 0, 0, 0.5]], "relaxed_in": "r²SCAN", "before_relaxation": {"source": "a calculated one from the Alexandria database", "space_group": "I4/mmm", "cell": {"a": 5.313, "c": 15.7}, "sites": [["Ca", "8g", 0, 0.5, 0.1284], ["Hg", "2a", 0, 0, 0], ["Hg", "4e", 0, 0, 0.244], ["Sb", "2b", 0, 0, 0.5]]}}, "notes_on_the_results": {"notes": ["The formation energy is relative to fcc Ca, solid Hg and rhombohedral Sb.", "The relaxed crystal is itself among the listed phases, one from Alexandria.", "No lower state came from starting with parallel spins."]}, "run_times": {"relaxation_and_ground_state": ["The learned potential PET-MAD, first guess at the structure, which DFT may not use (8 atoms): 19 s on 4 vCPUs (Intel Xeon).", "Our DFT code, r²SCAN single point, 5 runs (8 atoms): from 8 s (147 k-points, spin-polarised, light settings) to 37 s (392 k-points) on 4 vCPUs, summing to 79 s.", "Our DFT code, r²SCAN relaxation (8 atoms, 200 k-points, 5 steps): 9 s on 4 vCPUs (AMD EPYC 9R45).", "Our DFT code, r²SCAN single point with band energies (8 atoms, 243 k-points, bands at 111 k-points): 17 s on 4 vCPUs (Intel Xeon 6975P-C).", "Our DFT code, r²SCAN single point with density of states (8 atoms, 147 k-points, 1,176-point k-mesh for the density of states): 26 s on 4 vCPUs (AMD EPYC).", "Our DFT code, r²SCAN+SOC single point with density of states (8 atoms, 147 k-points, 1,176-point k-mesh for the density of states): 80 s on 4 vCPUs (AMD EPYC).", "Together these used 15 vCPU-minutes."]}}